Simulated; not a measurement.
{"formula": "KCu3S2", "space_group": "C2/m", "property": "a calculation that gave no result", "of": "the paramagnet's gap, local moments and mass enhancement, from its d electrons' repulsion", "method": {"name": "DFT+DMFT, starting from the crystal as relaxed in r²SCAN", "program": "Quantum ESPRESSO 7.5", "settings": {"double_counting": "fixed", "kelvin": 600, "anion_u": true}, "in_general": "Dynamical mean-field theory solves open d shells' density–density repulsion by quantum Monte Carlo, without magnetic order, spin–orbit coupling or correlations between atoms. It starts from DFT, with a fixed U lowering anions' p levels. U is from linear response (±0.5 eV), and J 70% of the atom's. Gaps are mostly within 1 eV of measurement (Fe₂O₃'s is nearly doubled), γ within about threefold. Some Mott insulators stay metallic. Its bands are r²SCAN's, or PBEsol's if that loop fails, lets a d count run away or loses a high spin. In our tests its gaps on r²SCAN's and PBEsol's bands differed by up to about 0.8 eV, either way. On r²SCAN's its γ was lower in 9 of 10 metals, typically by 15%, and so further below measurement in 8. On r²SCAN's bands over a third of the high-spin oxides of Mn, Fe and Co didn't settle, and so got no values. On PBEsol's, the fluoride MnF₂'s gap is 2 to 4 eV too narrow. Quantum ESPRESSO gives the bands and U. TRIQS gives the orbitals and lattice sums, and w2dynamics the Monte Carlo, which TRIQS repeats. Our own scripts run the loop, fit the self-energy, and derive gaps, masses and γ."}, "notes": ["Its times may leave out other runs that it had begun."], "structure": {"cell": {"a": 14.52, "b": 3.869, "c": 8.246, "beta": 113.04}, "sites": [["K", "4i", 0.1338, 0, 0.0434], ["Cu", "4i", 0.0649, 0, 0.4115], ["Cu", "4i", 0.31, 0, 0.5799], ["Cu", "4i", 0.4061, 0, 0.3614], ["S", "4i", 0.1935, 0, 0.691], ["S", "4i", 0.4774, 0, 0.7589]], "relaxed_in": "r²SCAN", "starting_structure": "a measured one from the Crystallography Open Database"}, "notes_on_the_results": {"notes": ["In PBEsol without spin, the d shells of Cu1, Cu2 and Cu3 have under 0.25 states in the nearest 1.5 eV of the filled bands or of the empty ones. That is this method's cut-off, so it finds no open shell to correlate."]}, "run_times": {"this_calculation": ["Quantum ESPRESSO, PBEsol ground state with its orbital projections (12 atoms): 62 s on 16 vCPUs (AMD EPYC)."]}}